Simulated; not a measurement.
{"formula": "SrRu2Zn2B", "space_group": "P4/mmm", "property": "magnetic ground state among collinear orders", "method": {"name": "r²SCAN", "program": "dft", "known_error": "On metals with no moment on V to Ni or in an f shell in our tests, it told rightly whether a magnet has a net moment or is an antiferromagnet in 4 of 7, gave moments to 7 of 18 that have no magnetic order, and made weak magnets' moments several times too large. Its competing phases and elements may have used any of our builds. Put on one zero, their energies agreed within 0.13 meV per atom in nine of ten, but about one magnetic run in fifty ended in another state."}, "notes": ["The moments are spins alone, and a site's is that within a sphere whose radius is about 0.4 of its atom's shortest bond."], "caution": "Some of these results are doubtful; see the notes after them.", "structure": {"cell": {"a": 4.207, "c": 5.659}, "sites": [["Sr", "1a", 0, 0, 0], ["Ru", "2e", 0, 0.5, 0.5], ["Zn", "2h", 0.5, 0.5, 0.2423], ["B", "1b", 0, 0, 0.5]], "relaxed_in": "r²SCAN", "starting_structure": "a calculated one, made by putting other elements into a structure from the Materials Project or the Crystallography Open Database and relaxing it with the learned potential PET-OMat"}, "values": {"magnetic_order": "ferromagnetic", "kind_of_order_is_decided_in_this_method": false, "net_moment_μB_per_formula_unit": 0.57, "magnetisation_T": 0.067, "site_moments_μB": {"Ru": 0.25}, "spin_polarisation_at_fermi_level_percent": -33, "list_of_orders": [{"order": "no moments", "energy_meV_per_magnetic_atom": -0.2}, {"order": "parallel spins", "energy_meV_per_magnetic_atom": 0}, {"order": "spins opposed in all of the Ru–Ru pairs at 5.66 Å", "energy_meV_per_magnetic_atom": 1.7}]}, "ground_state": {"method": "r²SCAN", "program": "dft", "energy_above_hull_meV_per_atom": 30}, "notes_on_the_results": {"notes": ["By their coarse meshes of k-points, the list's energies can be several meV off.", "The polarisation is averaged over about 0.1 eV, and is negative since it favours the minority spin.", "The magnetic order is undecided, since the lowest states are too close to rank with confidence. One of them has opposed spins and no net moment, and the values are for another. DFT often gives a metal weak moments that the real one lacks, so this one's may not be real.", "This is the lowest state found from seven collinear starts. The list's distances and energies, per Ru, are from rougher runs with fewer k-points, on the structure relaxed from parallel spins. With the full k-points, and relaxed only where that promised a gain, the best other state (spins opposed in all of the pairs at 5.66 Å) lies 0.5 meV per Ru higher."]}}